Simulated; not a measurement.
{"formula": "Cr2NiPd8", "space_group": "C2/m", "property": "relaxed structure and formation energy", "method": {"name": "r²SCAN", "program": "dft", "known_error": "On magnetic metals in our tests, it missed measured formation enthalpies by 0.08 eV per atom and volumes by 2% on average. Its competing phases and elements may have used any of our builds. Put on one zero, their energies agreed within 0.13 meV per atom in nine of ten, but about one magnetic run in fifty ended in another state."}, "notes": ["A learned potential took the relaxation's first steps, and DFT finished it. No distortion of lower symmetry was looked for, except any that an order of spins or orbitals brings, so the crystal may be unstable against one.", "The hull is built from a list of measured and predicted phases of these elements, in the same method. Most of those were relaxed by a learned potential and then loosely by DFT, which in a few left the potential's cell as it was.", "In our tests the cohesive energies of 22 transition metals missed by 0.4 eV per atom on average, and a compound carries its elements' errors in proportion.", "The states at the Fermi level are averaged over about 0.1 eV.", "A label such as Pd1 counts that element's sites, in the structure's order.", "Our list of phases has no other structure of this formula, so none was compared.", "r²SCAN puts the magnetic metals Cr, Fe and Co too low in energy beside many of their compounds, so one that has been made can seem unstable, most of all where that element is among its competing phases. In our tests, the formation energies of CoSb, Co₂P, Zr₂Co, HfCo₂, FeGe, FeSi and Cr₃Si lay about 0.1 to 0.2 eV per atom above measured ones, but those of Pt's alloys with Cr or Fe (CrPt₃, FePt, FePt₃ and Fe₃Pt) lay about as far below.", "r²SCAN can give a metal moments that are too large, or that the real one lacks, and can choose the wrong order."], "structure": {"cell": {"a": 13.793, "b": 3.934, "c": 6.115, "beta": 106.22}, "sites": [["Cr", "4i", 0.2745, 0, 0.3599], ["Ni", "2a", 0, 0, 0], ["Pd", "4i", 0.0952, 0, 0.4546], ["Pd", "4i", 0.1791, 0, 0.9168], ["Pd", "4i", 0.3592, 0, 0.8099], ["Pd", "4i", 0.456, 0, 0.2674]], "relaxed_in": "r²SCAN", "before_relaxation": {"source": "a calculated one from the Alexandria database", "space_group": "C2/m", "cell": {"a": 13.842, "b": 3.965, "c": 6.18, "beta": 106.64}, "sites": [["Cr", "4i", 0.277, 0, 0.3514], ["Ni", "2a", 0, 0, 0], ["Pd", "4i", 0.0976, 0, 0.455], ["Pd", "4i", 0.1784, 0, 0.9164], ["Pd", "4i", 0.3567, 0, 0.803], ["Pd", "4i", 0.4561, 0, 0.2675]]}}, "values": {"formation_energy_eV_per_atom": -0.086, "energy_above_hull_meV_per_atom": 37, "cohesive_energy_eV_per_atom": 4.12, "band_gap_eV": 0.0, "states_at_fermi_level_per_eV_per_atom": 0.87, "unenhanced_sommerfeld_coefficient_mJ_per_K2_per_mol_of_atoms": 2.06, "density_g_per_cm3": 10.57, "volume_Å3_per_atom": 14.48, "magnetic_order": "antiferromagnetic", "kind_of_order_is_decided_in_this_method": true, "net_moment_μB_per_formula_unit": 0.0, "dimensions_of_bonding": 3, "is_polar": false, "nearest_neighbours_Å": {"Cr–Pd": 2.66, "Ni–Pd": 2.66}, "neighbours": {"Cr": "10 Pd at 2.66 to 2.78 Å and 2 Cr at 2.81 Å [cuboctahedron]", "Ni": "12 Pd at 2.66 to 2.78 Å [cuboctahedron]", "Pd1": "3 Cr at 2.69 Å, 1 Ni at 2.72 Å and 8 Pd at 2.73 to 2.83 Å [cuboctahedron]", "Pd2": "1 Ni at 2.66 Å, 3 Cr (1 at 2.66 and 2 at 2.78 Å) and 8 Pd (4 at 2.73, 2 at 2.74 and 2 at 2.76 Å) [cuboctahedron]", "Pd3": "3 Cr (1 at 2.67 and 2 at 2.70 Å), 7 Pd (1 at 2.72, 4 at 2.73 and 2 at 2.74 Å) and 2 Ni at 2.78 Å [cuboctahedron]", "Pd4": "1 Cr at 2.72 Å, 9 Pd at 2.72 to 2.82 Å and 2 Ni at 2.73 Å [cuboctahedron]"}, "shortest_distances_of_other_pairs_Å": {"Cr–Ni": 3.81, "Ni–Ni": 3.93}, "lowest_mixture_of_other_formulas": [{"formula": "CrPd3", "space_group": "Pm-3m", "share_of_atoms": 0.727, "formation_energy_eV_per_atom": -0.161, "structure_is_from": "the Materials Project"}, {"formula": "NiPd3", "space_group": "P4/mmm", "share_of_atoms": 0.242, "formation_energy_eV_per_atom": -0.023, "structure_is_by_analogy": true}, {"formula": "Ni", "share_of_atoms": 0.03}], "energy_above_that_mixture_meV_per_atom": 37}, "notes_on_the_results": {"notes": ["The formation energy is relative to antiferromagnetic bcc Cr, ferromagnetic fcc Ni and fcc Pd (ferromagnetic in r²SCAN, unlike the real metal; the moments lower that metal by about 10 meV per Pd atom)."]}, "run_times": {"relaxation_and_ground_state": ["The learned potential PET-OMat, first guess at the structure, which DFT may not use (11 atoms): 7 s on 4 vCPUs (AMD EPYC).", "r²SCAN single point (11 atoms, 72 k-points, spin-polarised): 48 s on 4 vCPUs (Intel Xeon).", "r²SCAN single point, 20 runs (spin-polarised): from 8 s (11 atoms, 225 k-points, light settings) to 1.8 min (22 atoms, 144 k-points, light settings) on 16 vCPUs, summing to 13 min.", "r²SCAN relaxation, 3 runs (spin-polarised, 5 steps): from 25 s to 31 s (both of those: 11 atoms, 240 k-points) on 16 vCPUs (AMD EPYC), summing to 85 s.", "r²SCAN single point with band energies (22 atoms, 294 k-points, bands at 218 k-points, spin-polarised): 2.1 min on 16 vCPUs (AMD EPYC).", "Together these used 4.4 vCPU-hours."]}}